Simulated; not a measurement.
{"formula": "Rb3MnO3", "space_group": "P2_1/c", "property": "effective masses", "method": {"name": "r²SCAN+U without spin–orbit coupling or phonons, as the bare bands' conductivity masses, averaged over each edge's carriers at 300 K", "program": "The DFT code and BoltzTraP2 26.3.1"}, "notes": ["A carrier's mass is the harmonic mean over directions.", "The distance to the next band is the least at one k-point, among the states within 0.1 eV of the edge.", "The moments are held in their order, which a real crystal may have lost at 300 K. Another order, even of nearly the same energy, can halve or double a heavy mass.", "Values are capped at 50 mₑ. A heavier mass is only rough, and the interpolation's noise can make it far too light.", "These masses can depend strongly on the U, and with the same U two codes differed by a quarter in one of our tests. Real carriers in such a crystal may hop as small polarons, which are left out.", "The remaining notes are on the crystal's structure and ground state.", "In our tests on oxides, the gap in r²SCAN with a U missed measured ones by 0.5 eV on average, and was about as often too wide as too narrow.", "r²SCAN+U can choose the wrong magnetic order, or give one to a crystal that really has none."], "caution": "Some of these results are doubtful; see the notes after them.", "structure": {"cell": {"a": 6.911, "b": 11.839, "c": 7.042, "beta": 98.7}, "sites": [["Rb", "4e", 0.0083, 0.2251, 0.0717], ["Rb", "4e", 0.3432, 0.512, 0.6436], ["Rb", "4e", 0.469, 0.2094, 0.4967], ["Mn", "4e", 0.156, 0.5035, 0.1552], ["O", "4e", 0.1031, 0.0713, 0.4062], ["O", "4e", 0.2693, 0.1164, 0.802], ["O", "4e", 0.2998, 0.6246, 0.2711]], "relaxed_in": "r²SCAN+U (U = 1.7 eV on Mn)", "starting_structure": "a calculated one from the Materials Project"}, "values": {"electron_mass_mₑ": 3.5, "electron_masses_by_direction_mₑ": {"at 10° from the normal to the bc plane": 2.3, "at 10° from c": 3.6, "along b": 6.7}, "electron_density_of_states_mass_mₑ": 2.0, "effective_density_of_conduction_states_at_300_K_per_cm3": 6.9e+19, "conduction_bottom_at": "Γ", "distance_to_the_next_conduction_band_of_its_spin_eV": 0.01, "hole_mass_mₑ": 29, "hole_masses_by_direction_mₑ": {"at 4° from [101]": 19, "along b": 24, "at 5° from [10−1]": "over 50"}, "hole_density_of_states_mass_mₑ": 19, "effective_density_of_valence_states_at_300_K_per_cm3": 2.1e+21, "valence_top_at": "Γ", "distance_to_the_next_valence_band_of_its_spin_eV": 0.0}, "ground_state": {"method": "r²SCAN+U", "program": "dft", "energy_above_hull_meV_per_atom": 0, "magnetic_order": "antiferromagnetic"}, "notes_on_the_results": {"notes": ["Holes, whose edge lies at Γ: 19.0 mₑ at 4° from [101], 23.5 along b and 100 at 5° from [10−1], with a harmonic mean of 28.6. Their density-of-states mass, with all bands and valleys, is 18.8 mₑ. At the edge's own wavevector, the next band of its spin lies 0.05 eV lower. Among the states within 0.1 eV of the edge, that vertical distance falls to zero."], "on_the_method": {"known_error": "We have no test on magnets or on bands as narrow as its electrons' and holes', whose masses depend strongly on the functional and the U, and whose real carriers often hop as small polarons."}}, "run_times": {"this_property": ["r²SCAN+U single point with band energies, 7 runs (28 atoms, 72 k-points, spin-polarised): from 54 s (bands at 1 k-point) to 6.5 min (bands at 320 k-points) on 16 vCPUs (AMD EPYC), summing to 23 min.", "BoltzTraP2, band interpolation and Boltzmann transport (28 atoms, 16 bands, 350 irreducible k-points): 13 s on 4 vCPUs (Intel Xeon).", "Together these used 6.0 vCPU-hours."]}}